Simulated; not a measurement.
{"formula": "HfNb5C6", "space_group": "C2/m", "property": "electric field gradients and quadrupole couplings", "method": {"name": "r²SCAN", "program": "dft", "known_error": "In our tests on 74 crystals, 83 quadrupole couplings of various elements lay typically 10% from the measured ones, and within 25% four times in five, though small ones can be far off."}, "notes": ["The gradients are for atoms at rest. Vzz is the tensor's principal value of largest size. A coupling is the size of eQVzz/h, for the isotope's tabulated quadrupole moment Q (Stone, IAEA, INDC(NDS)-0833, 2021). A site's number counts its element's sites in the structure's order.", "Spin–orbit coupling is left out, which can move the gradients at and beside Hf. In our tests it moved some heavy elements' by next to nothing, and Bi's in Bi₂Se₃ by over half."], "caution": "Some of these results are doubtful; see the notes after them.", "values": {"sites": {"Hf": {"Vzz_1e21_V_per_m2": -1.43, "asymmetry": 0.08, "isotope": "177Hf", "quadrupole_coupling_size_MHz": 116, "highest_NQR_line_MHz": 24.9}, "Nb1": {"Vzz_1e21_V_per_m2": 1.6, "asymmetry": 0.06, "Vzz_axis": "along b", "isotope": "93Nb", "quadrupole_coupling_size_MHz": 12.4, "highest_NQR_line_MHz": 2.06}, "Nb2": {"Vzz_1e21_V_per_m2": 1.19, "asymmetry": 0.1, "Vzz_axis": "at 58° to its shortest bond (to C)", "isotope": "93Nb", "quadrupole_coupling_size_MHz": 9.24, "highest_NQR_line_MHz": 1.54}, "Nb3": {"Vzz_1e21_V_per_m2": 0.98, "asymmetry": 0.67, "Vzz_axis": "along a", "isotope": "93Nb", "quadrupole_coupling_size_MHz": 7.57, "highest_NQR_line_MHz": 1.21}, "C1": {"Vzz_1e21_V_per_m2": -0.2, "asymmetry": 0.25}, "C2": {"Vzz_1e21_V_per_m2": -0.22, "asymmetry": 0.26}}}, "structure": {"cell": {"a": 5.517, "b": 9.556, "c": 5.519, "beta": 109.46}, "sites": [["Hf", "2a", 0, 0, 0], ["Nb", "2d", 0, 0.5, 0.5], ["Nb", "4g", 0, 0.3333, 0], ["Nb", "4h", 0, 0.1663, 0.5], ["C", "4i", 0.2522, 0, 0.7504], ["C", "8j", 0.2481, 0.3324, 0.7469]], "relaxed_in": "r²SCAN", "starting_structure": "a calculated one from the Alexandria database"}, "ground_state": {"method": "r²SCAN", "program": "dft", "energy_above_hull_meV_per_atom": 3, "magnetic_order": "none"}, "notes_on_the_results": {"notes": ["By Löwdin's projections, Nb1's d orbitals hold 3.90 electrons, and dxy + dx²−y² − (dxz + dyz)/2 − dz² is +0.04, with z along the axis of Vzz; Nb2's d orbitals hold 3.89 electrons, and dxy + dx²−y² − (dxz + dyz)/2 − dz² is +0.03, with z along the axis of Vzz; Nb3's d orbitals hold 3.89 electrons, and dxy + dx²−y² − (dxz + dyz)/2 − dz² is +0.03, with z along the axis of Vzz. These counts move charge from anions to cations, so they compare only between sites with like neighbours, and to about 0.03 electron. A positive imbalance makes Vzz more positive, but uneven p orbitals, which aren't counted, often outweigh it.", "At Hf, C1 and C2, a coarser mesh of k-points may change the gradient by up to a quarter, or by 0.04 × 10²¹ V/m² where it is small."]}, "run_times": {"this_property": ["r²SCAN single point with electric field gradients, 2 runs (12 atoms): 10 s (9×9×9 k-mesh) and 24 s (1,584 k-points) on 16 vCPUs (AMD EPYC).", "r²SCAN single point (12 atoms, 9×9×9 k-mesh): 17 s on 16 vCPUs (AMD EPYC).", "Together these used 14 vCPU-minutes."]}}